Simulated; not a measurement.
{"formula": "Ba(ClO3)2·H2O", "space_group": "C2/c", "property": "point defect", "of": {"defect": "Ba vacancy"}, "method": {"name": "r²SCAN supercell at one k-point, searched from several starting structures in PBEsol, corrected for its size, and set against HSE06's band edges", "program": "VASP 6.6.1, with our DFT code for the band edges and the permittivity, and pydefect 0.10.1 for the correction"}, "notes": ["Charges from +2 to −2 were calculated, in a supercell of 96 atoms whose images lie 11.9 Å apart. There, at one mean-value k-point, away from Γ, VASP relaxed 45 defect structures with PBEsol, and then, with r²SCAN, the best at each charge that the defect held. A relaxation stops, often at its first step in the second functional, once it is predicted to gain under 4 meV more in the first or 8 meV in the second, and that gain is counted. One that runs out of steps may have up to 50 meV left. The size correction (after Kumagai and Oba) uses a static permittivity of 6.2 to 7.9 by axis.", "The remaining notes are on the crystal's structure and ground state.", "The gap in r²SCAN is typically 20 to 30% too narrow, by our tests."], "caution": "Some of these results are doubtful; see the notes after them.", "structure": {"cell": {"a": 12.572, "b": 7.858, "c": 8.922, "beta": 131.6}, "sites": [["Ba", "4e", 0, 0.1441, 0.25], ["H", "8f", 0.0419, 0.2715, 0.8651], ["Cl", "8f", 0.1953, 0.4755, 0.6928], ["O", "4e", 0, 0.8008, 0.25], ["O", "8f", 0.1153, 0.3605, 0.1191], ["O", "8f", 0.1523, 0.0174, 0.6364], ["O", "8f", 0.191, 0.4106, 0.5306]], "relaxed_in": "r²SCAN", "starting_structure": "a measured one from the Crystallography Open Database"}, "values": {"stable_charges": null, "transition_levels": null, "formation_energy_with_fermi_level_at_valence_band_top_eV": null, "formation_energy_with_fermi_level_in_mid_gap_eV": null}, "ground_state": {"method": "r²SCAN", "program": "our DFT code", "energy_above_hull_meV_per_atom": 97, "magnetic_order": "none"}, "notes_on_the_results": {"notes": ["The band edges are HSE06's, by our DFT code, 7.1 eV apart. Aligned by the mean electrostatic potential, HSE06's valence-band top lies 0.79 eV below r²SCAN's, and its conduction-band bottom 0.47 eV above r²SCAN's, whose gap is 5.84 eV with the supercell's settings. Unless it is said below, a deep level stays put while those edges move, so its depth changes by that edge's shift.", "The defect's levels aren't settled, since at a charge of 0 and −1 a run didn't finish or didn't settle.", "The study goes on without counting those runs of the defect, so none of the numbers below is settled. As the Fermi level rises through the gap, the defect's charge goes from 0 to −1, then −2. (0/−1) isn't settled: at a charge of 0, a state that holds its hole may be missing. (−1/−2) lies 2.84 eV above the valence-band top and 4.26 eV below the conduction-band bottom: its hole traps itself on a single O (one with 2 H neighbours). That comes from the closed shell's own orbital, counted from the band edge, which avoids the self-interaction that spreads such a carrier. This level moves with that edge, so HSE06's shift is no part of its depth. It isn't known whether the defect can turn positive.", "At a charge of −2, its 11 nearest O (at first 2.70 to 3.00 Å away) move about 0.15 Å outwards. At a charge of −1 the defect has the trapped hole. 79% of its orbital is on one O, with 7% on another O nearby. The first O's 2 bonds to H, of 0.97 Å, lengthen by 0.03 Å.", "Formation energy, not settled: 1.18 eV with the Fermi level in mid-gap (5.19 eV or less at the valence-band top and −5.92 eV at the conduction-band bottom), with a chemical potential, counted from the element at 0 K, of −6.97 eV for Ba, in equilibrium with solid BaCl₂ from the Materials Project, solid BaCl₂·2H₂O from the Materials Project and solid Ba(OH)Cl·2H₂O from the Materials Project. By these energies the crystal can't form from Cl₂, H₂ and O₂ at 1000 K and 1 bar (−1.20 eV for Cl, −0.71 eV for H and −1.10 eV for O), so, of the growths that its competing phases allow, the one that needs the least of those gases is taken, whether or not it is the best. Where the energy is below zero, the defect would form until it had moved the Fermi level. These energies put the crystal 82 meV per atom above its competing phases of other formulas, so it is taken as level with them, which narrows the chemical potentials' range or fixes them.", "At a charge of −1 the defect can capture an electron from the conduction-band bottom, which frees 4.26 eV. Its luminescence isn't settled, since its levels aren't, so these numbers are only for information. The atoms then move, by 5.6 amu^½ Å in mass-weighted distance, and give 1.04 eV to phonons, so the emission peaks at 3.22 eV. Of that relaxation, 0.26 eV is the correction for the cell's size, mostly for the ions' polarisation beyond it. The motion and its forces are only those within the cell. By the forces that set off that motion, the phonons' mean energy is 130 meV, and so the Huang–Rhys factor is 8.0. That makes the band 0.87 eV wide at half its height in the cold, and 0.87 eV at 300 K. The two states' parabolas cross 2.5 eV up, which is the classical barrier to capture without light. Any error in HSE06's gap passes into these energies.", "At a charge of +2, +1, 0 and −1 at least one starting structure didn't settle, or rearranged the whole cell, and is left out. At a charge of 0 or above, the vacancy's holes can bond the anions around it in many ways. So further starting structures brought those anions together, or moved one towards the empty site. The most promising new structures, if any, were also relaxed in r²SCAN, and count where it finds them clearly lower. A still lower one isn't ruled out.", "These further numbers aren't settled. States at a charge of +1 and 0 aren't counted, since this method can't put a further, loosely held hole on the same footing as the trapped first one. If they are counted, then by r²SCAN's own states, at +2, +1, 0, −1 and −2, without the trapped one, (+1/0) lies 0.06 eV above the valence-band top, and (0/−1) lies 1.89 eV above the valence-band top. A carrier in a wide orbital is counted from its band edge there, and moves with it from r²SCAN to HSE06. The energy of so spread a hole depends on the cell. At its one k-point, the perfect crystal's highest filled level lies 0.00 eV below the valence-band top."], "on_the_method": {"known_error": "This sort of defect wasn't checked systematically, but donors' levels deeper than 0.1 eV were 0.4 eV from measured ones on average, and anion vacancies' 0.6 eV; formation energies were 0.5 eV off for Schottky and Frenkel pairs, nearly all in halides, and a like calculation of neutral oxygen vacancies was 0.8 eV off."}}, "run_times": {"this_property": ["Our DFT code, r²SCAN single point (24 atoms, 3×3×3 k-mesh): 10 s on 4 vCPUs (Intel Xeon).", "Our DFT code, HSE06 single point with band energies (24 atoms, 16 k-points, bands at 4 k-points): 65 s on 16 vCPUs (AMD EPYC).", "Our DFT code, r²SCAN single point with band energies (24 atoms, 60 k-points, bands at 4 k-points): 9 s on 16 vCPUs (Intel Xeon).", "Our DFT code, r²SCAN DFPT Γ-point phonons, permittivity and Born charges with their ground state (24 atoms, 3×3×3 k-mesh, further k-points of its own for the field's response): 28 s on 16 vCPUs (AMD EPYC).", "pydefect, finite-size charge corrections, 28 runs: 2 to 4 s each on 4 vCPUs, summing to 76 s.", "Its runs, timed or not, include those on the perfect crystal, and any on an element, but not those behind its hull of competing phases."]}}